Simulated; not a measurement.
{"formula": "KNd(SO4)2·H2O", "space_group": "P2_1/c", "property": "point defect", "of": {"defect": "Cl on O's site", "site": ["O", "4e", 0.3027, 0.5412, 0.5278]}, "method": {"name": "r²SCAN supercell at one k-point, searched from several starting structures in PBEsol, corrected for its size, and set against HSE06's band edges", "program": "VASP 6.6.1, with our DFT code for the band edges and the permittivity, and pydefect 0.10.1 for the correction"}, "notes": ["Only the nearest neighbours are listed, so longer bonds may be left out.", "The remaining notes are on the crystal's structure and ground state.", "Nd is calculated as trivalent, with its 4f electrons held in the core, so their moment and levels are left out. Its PAW file is pslibrary's, regenerated with an added f projector that was set by agreement with VASP.", "The gap in r²SCAN is usually too narrow, but the 4f levels that are left out, above all Pr's and Tb's, can really lie inside a wide gap, and make the real one narrower still."], "caution": "Some of these results are doubtful; see the notes after them.", "values": {"stable_charges": null, "transition_levels": null, "formation_energy_with_fermi_level_at_valence_band_top_eV": null, "formation_energy_with_fermi_level_in_mid_gap_eV": null}, "structure": {"cell": {"a": 10.061, "b": 8.497, "c": 10.285, "beta": 118.18}, "sites": [["K", "4e", 0.2149, 0.1845, 0.1907], ["Nd", "4e", 0.2653, 0.6602, 0.0363], ["H", "4e", 0.2734, 0.5147, 0.4254], ["H", "4e", 0.4015, 0.4937, 0.5868], ["S", "4e", 0.0467, 0.6313, 0.1771], ["S", "4e", 0.4822, 0.687, 0.8923], ["O", "4e", 0.0483, 0.746, 0.0688], ["O", "4e", 0.0668, 0.7112, 0.3122], ["O", "4e", 0.0994, 0.049, 0.3868], ["O", "4e", 0.1743, 0.5211, 0.2113], ["O", "4e", 0.3027, 0.5412, 0.5278], ["O", "4e", 0.3329, 0.6082, 0.8333], ["O", "4e", 0.4036, 0.0831, 0.6128], ["O", "4e", 0.4671, 0.6742, 0.2983], ["O", "4e", 0.4755, 0.2634, 0.9555]], "relaxed_in": "r²SCAN", "starting_structure": "a calculated one from the Materials Project"}, "ground_state": {"method": "r²SCAN", "program": "our DFT code", "energy_above_hull_meV_per_atom": 2, "magnetic_order_without_4f_moments": "none"}, "notes_on_the_results": {"notes": ["Charges from +1 to −1 were calculated, in a supercell of 120 atoms whose images lie 10.5 Å apart. There, at one mean-value k-point, away from Γ, VASP relaxed 15 defect structures with PBEsol, and then, with r²SCAN, the best at each charge that the defect held. A relaxation stops, often at its first step in the second functional, once it is predicted to gain under 4 meV more in the first or 8 meV in the second, and that gain is counted. One that runs out of steps may have up to 50 meV left. The size correction (after Kumagai and Oba) uses a static permittivity of 6.6 to 8.0 by axis. Of three sites it is on the one that is lowest at a charge of +1, by 0.58 and 0.93 eV in PBEsol. Its other charges were started only there, and on another site its levels may differ. Of the nine sites that O has, only three were calculated.", "The band edges are HSE06's, by our DFT code, 7.5 eV apart. Aligned by the mean electrostatic potential, HSE06's valence-band top lies 0.83 eV below r²SCAN's, and its conduction-band bottom 0.33 eV above r²SCAN's, whose gap is 6.37 eV with the supercell's settings. The 4f electrons of Nd are held in the core, so any band edge, level or trapping that they would bring is left out. Unless it is said below, a deep level stays put while those edges move, so its depth changes by that edge's shift.", "The defect's levels aren't settled, since at a charge of +1 and −1 a run didn't finish or didn't settle.", "The study goes on without counting those runs of the defect, so none of the numbers below is settled. As the Fermi level rises through the gap, the defect's charge goes from +1 to −1. (+1/−1) lies 3.86 eV above the valence-band top and 3.67 eV below the conduction-band bottom. It takes more than one electron at once (negative U), and there the charge 0 lies 1.89 eV higher.", "At a charge of +1, it has 2 H at 1.85 Å, where O had 2 H at 0.98 Å, and lies 0.3 Å off the site, and 2 H atoms have moved 0.9 to 1.0 Å away from the defect's site. At a charge of −1, it has 1 H at 2.36 Å, 1 Nd at 2.70 Å and 1 K at 2.87 Å, where O had 2 H at 0.98 Å, 1 Nd at 2.57 Å and 1 K at 2.94 Å (of which 1 H is now 2.97 Å away), and lies 0.3 Å off the site, and 2 H atoms have moved 2.0 to 2.1 Å off their sites.", "Formation energy, not settled: 2.33 eV with the Fermi level in mid-gap (−1.43 eV at the valence-band top and −1.25 eV at the conduction-band bottom), under the conditions of growth that favour the defect most, with chemical potentials, counted from the elements at 0 K, of −1.20 eV for Cl and −1.71 eV for O, in equilibrium with Cl₂ gas at 1000 K and 1 bar, H₂ gas at 1000 K and 1 bar and solid H₂O from the Materials Project. Where the energy is below zero, the defect would form until it had moved the Fermi level. The competing phases have Nd only as trivalent, so a real phase with another valence could raise the defect's least cost. These energies put the crystal 2 meV per atom above its competing phases of other formulas, which is within the functional's error, so it is taken as level with them, which narrows the chemical potentials' range or fixes them.", "At a charge of +1 and −1 at least one starting structure didn't settle, or rearranged the whole cell, and is left out."], "on_the_method": {"known_error": "Twenty donors' levels were 0.15 eV from measured ones on average, but the seven deeper than 0.1 eV were 0.4 off and the worst 1.4; formation energies were 0.5 eV off for Schottky and Frenkel pairs, nearly all in halides, and a like calculation of neutral oxygen vacancies was 0.8 eV off."}}, "run_times": {"this_property": ["Our DFT code, r²SCAN single point (60 atoms, 16 k-points): 17 s on 16 vCPUs (Intel Xeon).", "Our DFT code, HSE06 single point (60 atoms, 8 k-points): 2.2 min on 32 vCPUs (AMD EPYC).", "Our DFT code, r²SCAN single point with band energies (60 atoms, 36 k-points, bands at 4 k-points): 14 s on 16 vCPUs (AMD EPYC).", "Our DFT code, r²SCAN DFPT Γ-point phonons, permittivity and Born charges with their ground state (60 atoms, 16 k-points): 63 min on 16 vCPUs (AMD EPYC).", "pydefect, finite-size charge corrections, 10 runs: 2 to 4 s each on 4 vCPUs, summing to 27 s.", "Its runs, timed or not, include those on the perfect crystal, and any on an element, but not those behind its hull of competing phases."]}}